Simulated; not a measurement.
{"formula": "ScAl2", "space_group": "Fd-3m", "property": "relaxed structure and ground state", "method": {"name": "PBE0", "program": "dft", "in_general": "The crystal is relaxed with density functional theory in a plane-wave PAW code, using PBE0, a hybrid functional with a quarter of exact exchange, with spin. DFT starts from a learned potential's guess (PET-MAD or PET-OMat) where that lies near the starting structure, and from the starting structure too where the guess goes far. A few collinear magnetic orders are tried wherever a moment survives, and the relaxation keeps the starting symmetry unless such an order lowers it. All this is at 0 K, for perfectly ordered crystals, without zero-point energy, spin–orbit coupling, a Hubbard U or long-range dispersion forces. Here r²SCAN relaxes each crystal first and searches its magnetic orders. PBE0 then relaxes it again on a coarser k-mesh, and its energy is corrected to the usual mesh by the change that r²SCAN shows between the two. In HSE06, where we tested it, that leaves an error of about 2 meV per atom in an insulator, and up to 20 in a metal. Where both functionals give a crystal no moments and a gap of over 0.15 eV, and r²SCAN shows that the coarser mesh displaces its structure, that is corrected in the same way."}, "notes": ["PBE0 began from r²SCAN's result, and ran on a coarser k-mesh. Its energy is corrected to the usual mesh by the change that r²SCAN shows between the two, which in a metal leaves it uncertain by 5 to 20 meV per atom."], "structure": {"origin_choice": 2, "cell": {"a": 7.556}, "sites": [["Sc", "8a", 0.125, 0.125, 0.125], ["Al", "16d", 0.5, 0.5, 0.5]], "relaxed_in": "PBE0", "starting_structure": "a calculated one from the Materials Project", "before_relaxation": {"space_group": "Fd-3m", "origin_choice": 2, "cell": {"a": 7.555}, "sites": [["Sc", "8a", 0.125, 0.125, 0.125], ["Al", "16d", 0.5, 0.5, 0.5]]}}, "values": {"volume_Å3_per_atom": 17.98, "density_g_per_cm3": 3.05, "formation_energy_eV_per_atom": -0.528, "band_gap_eV": 0.0, "magnetic_order": "none"}, "notes_on_the_results": {"notes": ["Relaxed ScAl₂: space group Fd-3m, 6 atoms in the primitive cell, 17.98 Å³ per atom, 3.05 g/cm³", "Neighbours: Sc has 12 Al at 3.13 Å and 4 Sc at 3.27 Å. Al has 6 Al at 2.67 Å and 6 Sc at 3.13 Å [icosahedron].", "Formation energy: −0.528 eV per atom, from hcp Sc (space group P6_3/mmc, ferromagnetic in the lowest state that our search found in PBE0, unlike the real metal) and fcc Al (space group Fm-3m).", "Magnetism: no moments. No lower state with moments came from a search in r²SCAN.", "r²SCAN had relaxed the crystal to 17.98 Å³ per atom.", "Band gap (PBE0): none, so it is a metal."]}, "run_times": {"this_calculation": ["r²SCAN single point, 12 runs: from 3 s (6 atoms, 5×5×5 k-mesh) to 12 s (12 atoms, 256 k-points, spin-polarised, light settings) on 4 vCPUs (AMD EPYC), summing to 83 s.", "r²SCAN single point (12 atoms, 216 k-points, spin-polarised, light settings): 6 s on 16 vCPUs (AMD EPYC).", "r²SCAN relaxation (6 atoms, 7×7×7 k-mesh, 5 steps): 6 s on 4 vCPUs (AMD EPYC).", "PBE0 relaxation (6 atoms, 5×5×5 k-mesh, 2 steps): 12 s on 16 vCPUs (AMD EPYC).", "Together these used 11 vCPU-minutes."]}}